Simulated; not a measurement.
{"property": "hyperfine couplings of a paramagnetic defect, as ESR and ENDOR would see them", "host": "polar orthorhombic HfO₂", "formula": "HfO2", "defect": "N on a site of O next to N on a site of O", "symbol": "N_O–N_O", "charge": 3, "spin_S": "1/2", "lies_on": "site 1 of O's 2 kinds (3 Hf at a mean 2.10 Å in the crystal) and site 2 of O's 2 kinds (4 Hf at a mean 2.18 Å in the crystal)", "method": "Every coupling is calculated by DFT, and not measured, in the plane-wave PAW program VASP 6.6.1 (a patched build), with the tensors as in Szász, Hornos, Marsman and Gali (Phys. Rev. B 88, 075202). Each is under its method's name: the screened hybrid HSE06; DD-PBE0, an unscreened hybrid with a share of 1/ε∞ = 0.212 of exact exchange (with ε∞ from r²SCAN in our DFT code); the meta-GGA r²SCAN; or the GGA PBEsol. With less exact exchange a trapped carrier tends to spread further. The cell has 144 sites, on r²SCAN's lattice from our DFT code, with the Γ point alone, a cutoff of 400 eV and the PAW files Hf_sv, N and O. The starting structure and the spin came from an earlier search over sites, shapes and spins, in r²SCAN and HSE06 in our DFT code. HSE06 relaxed it at that spin, aiming at forces under 0.05 eV/Å. Each method was then made self-consistent at that one structure and spin, from HSE06's orbitals. The contact term includes VASP's perturbative term for the core's polarisation at N and O, which VASP finds with a GGA's potential in every method. It leaves out the frozen core's polarisation at Hf. No quadrupole coupling is given for Hf, as the field gradient there depends too much on the PAW file or on spin–orbit coupling. The calculation is scalar-relativistic, with no spin–orbit coupling, and so has no g shift and no orbital term. It has no vibrations either. Nuclear spins, moments and abundances are from EasySpin's table, after Stone (IAEA INDC(NDS)-0658 and 0650).", "lab_check": "For nuclei other than transition-metal guests' own, the method passed its check against 73 measured couplings of 45 centres: HSE06's median error in a coupling's size was 7%, with 65 within 30%. DD-PBE0's was 7%, r²SCAN's 10% and PBEsol's 19%. HSE06's median error in 16 measured quadrupole couplings' sizes was 8%, and 58 of 71 centres had the point group of their source's model. Signs weren't checked, and many of the measured values were read from abstracts or from others' tables. Another 8 measured centres have no finished calculation.", "known_error": "In tests in HSE06 on a few centres, the largest coupling of the atom with the most spin changed by up to 7% in a cell twice as large (5 centres, in SiC, AlN, Si₃N₄ and HfO₂), by up to 3% with a higher cutoff and finer grids (9 centres), and by under 1% when relaxed further (10). In the first two of those tests, weaker couplings changed by up to 11% and 6%. All of those were at the Γ point. For five more centres in smaller cells of InGaZnO₄, In₂O₃ and ZnO, three of them at a mean-value point, the higher cutoff and finer grids changed none by over 4%. In narrower gaps the spin reaches further, and the errors are larger: for Se⁺ in Si, in PBEsol, 512 sites on a mesh changed the nearest Si's coupling by about 20%, and a weaker one by over a factor of two. Each PAW file was tested on a few small radicals or free ions, against all-electron X2C in PySCF in the same functional, with the coupling's operator by our own code. Each isotope below has VASP's error in a for the worst test with s-like spin, and for the worst with pure p or d spin, whose a comes from polarisation alone, where there was such a test. Those errors are percentages of the all-electron HSE06 value, and a positive one lies on the side away from zero. With p or d spin, much of r²SCAN's and PBEsol's difference from HSE06 in a is this error in the core's treatment, so b and the atoms' spins compare the functionals more fairly. The field gradients weren't tested in that way. Quadrupole couplings of B, Zn, Ga, Ge and In may be somewhat off. Searching 61 defects again, with three times the random moves, found a lower state at 7 of their 183 stable charges (4%).", "definitions": "Couplings are for H = S·A·I, with the state's whole spin S, and include the sign of the isotope's magnetic moment. The isotropic part a is the contact term. The axial part b is half of the dipolar principal value of largest size, so an axial tensor has a + 2b along its axis and a − b across it. At g = 2, 28.0 MHz splits a line by 1 mT. Vzz is the electric field gradient's principal value of largest size, and η is |Vxx − Vyy|/|Vzz|. In the methods other than HSE06, b and Vzz are from the principal values whose axes lie nearest to HSE06's. An atom's spin is the net spin, in electrons, of all the space that is nearer to it than to any other atom, so a vacancy's is shared among its neighbours. The parts by angular momentum are those within its PAW sphere, which misses much of a diffuse orbital and can take in some of a neighbour's. Places are in Å from the defect's middle. They and the axes are in the Cartesian frame of the primitive cell below. A small v is a vacancy.", "notes": ["In the search for starts this host's cell held electrons even around isovalent Zr, so a weakly held electron may be partly the host's own."], "structure_in_HSE06": {"in_words": "One N lies on a 3-fold site of O, with 1 N at 1.17 Å, 3 Hf at 2.24 to 2.70 Å and 6 O at 2.62 to 2.87 Å. One N lies between the sites, with 1 N at 1.17 Å, 2 Hf at 2.21 to 2.24 Å and 4 O at 2.48 to 2.66 Å. A 4-fold site of O is empty, 2.55 Å from the N and 1.46 Å from the N. Those two atoms are 1.17 Å apart. Of the host's other atoms, these have drawn together: Hf–O from 3.25 to 2.19 Å.", "atoms_as_element_x_y_z_spin": ["N 0.45 1.11 0.27 0.47", "N -0.18 0.16 0.01 0.31", "Hf -1.86 0.33 1.43 0.03", "Hf 1.13 0.10 -1.80 0.05", "Hf 1.41 2.98 1.06 0.01", "Hf -1.79 -2.35 -1.56 0.00", "O -0.20 -1.21 2.08 0.00", "O -0.09 -1.33 -2.65 0.01", "Hf 1.36 -2.33 1.12 0.00", "O 2.15 -0.96 -0.33 0.01", "O -0.71 1.13 -2.29 0.01", "O 0.35 -3.77 0.16 0.00", "O 2.98 1.77 0.23 0.02", "O -2.86 -0.89 -0.20 0.00", "O -2.22 1.86 0.20 0.01", "O -0.22 3.69 -0.26 0.00", "O -2.22 -3.23 0.26 0.00", "O -0.74 1.17 2.88 0.01", "O 1.87 1.78 2.75 0.00"]}, "spin_on_all_atoms_by_element": {"HSE06": {"Hf": 0.1, "N": 0.79, "O": 0.12}, "DD-PBE0": {"Hf": 0.1, "N": 0.78, "O": 0.12}, "r²SCAN": {"Hf": 0.1, "N": 0.76, "O": 0.14}, "PBEsol": {"Hf": 0.12, "N": 0.71, "O": 0.16}}, "isotopes": {"¹⁴N": {"I": "1", "γ/2π_MHz/T": 3.078, "Q_barn": 0.02044, "natural_abundance_percent": 99.632, "tests_on_radicals": {"with s-like spin": {"all_electron_a_in_HSE06_MHz": 127, "VASP's_error_percent": {"HSE06": 2, "r²SCAN": 13, "PBEsol": 5}}, "with pure p spin": {"all_electron_a_in_HSE06_MHz": 26.2, "VASP's_error_percent": {"HSE06": 6, "r²SCAN": 67, "PBEsol": 22}}, "VASP's_error_in_b_in_HSE06_percent": 3}}, "¹⁷⁷Hf": {"I": "7/2", "γ/2π_MHz/T": 1.728, "Q_barn": 3.37, "natural_abundance_percent": 18.6, "tests_on_radicals": {"with pure d spin": "none", "with s-like spin": {"all_electron_a_in_HSE06_MHz": 511, "VASP's_error_percent": {"HSE06": 10, "r²SCAN": 10, "PBEsol": 12}}, "VASP's_error_in_b_in_HSE06_percent": -7}}, "¹⁷O": {"I": "5/2", "γ/2π_MHz/T": -5.774, "Q_barn": -0.0256, "natural_abundance_percent": 0.038, "tests_on_radicals": {"with s-like spin": {"all_electron_a_in_HSE06_MHz": -275, "VASP's_error_percent": {"HSE06": 3, "r²SCAN": 15, "PBEsol": 6}}, "with pure p spin": {"all_electron_a_in_HSE06_MHz": -58.8, "VASP's_error_percent": {"HSE06": 5, "r²SCAN": 69, "PBEsol": 19}}, "VASP's_error_in_b_in_HSE06_percent": 2}}}, "about_the_shells": "No symmetry was imposed on the runs. The approximate point group has those of the crystal's operations that keep the nearby atoms within 0.07 Å (0.2 Å in a flexible network, if its bonds match), and the main spins and their couplings within 15%, in HSE06 or on a mesh if one was run. Spins and tensors are averaged over it, since the supercell and its k-point often have less symmetry than the defect. Where they split like nuclei by more than that, the group found is too low. A shell is the nuclei of one element that lie about as far from the defect's middle and whose principal values match within about 5% of the largest, by symmetry or by chance. Its values are their mean, and its place, neighbours and axis are those of one of them. Only the defect's own atoms, those with the most spin and the most strongly coupled are given, and none that lies nearly as close to the defect's image in the next cell. The values are for one frozen structure, whose spin can be gathered on fewer atoms than ESR finds. A real centre that hops or tunnels between like distortions shows their average, and one on another of the host's sites may differ.", "approximate_point_group": "C1", "shells": [{"nucleus": "¹⁴N", "count": 1, "role": "the defect's own and the one with the most spin in HSE06", "place_Å": "0.45 1.11 0.27", "neighbours": "1 N at 1.17 Å and 3 Hf at 2.24 to 2.70 Å", "spin_on_each_atom": {"HSE06": 0.471, "DD-PBE0": 0.464, "r²SCAN": 0.455, "PBEsol": 0.414}, "spin_in_its_sphere_in_HSE06": {"s": 0.009, "p": 0.305}, "isotropic_a_MHz": {"HSE06": 9.64, "DD-PBE0": 8.44, "r²SCAN": 19.5, "PBEsol": 3.49}, "core's_part_of_a_in_HSE06_MHz": -25.6, "axial_b_MHz": {"HSE06": 25.5, "DD-PBE0": 25.1, "r²SCAN": 24.9, "PBEsol": 21.8}, "principal_values_in_HSE06_MHz": [60.6, -16.7, -15.0], "axis_of_b_in_HSE06": "-0.65 0.21 0.73", "quadrupole_coupling_eQVzz/h_MHz": {"HSE06": 3.64, "DD-PBE0": 3.59, "r²SCAN": 3.43, "PBEsol": 3.19}, "η_in_HSE06": 0.36}, {"nucleus": "¹⁴N", "count": 1, "role": "the defect's own", "place_Å": "-0.18 0.16 0.01", "from_the_nearest_atom_with_the_most_spin_Å": 1.17, "neighbours": "1 N at 1.17 Å and 2 Hf at 2.21 to 2.24 Å", "spin_on_each_atom": {"HSE06": 0.314, "DD-PBE0": 0.314, "r²SCAN": 0.306, "PBEsol": 0.301}, "spin_in_its_sphere_in_HSE06": {"s": 0.003, "p": 0.192}, "isotropic_a_MHz": {"HSE06": 0.03, "DD-PBE0": -0.53, "PBEsol": -1.61}, "core's_part_of_a_in_HSE06_MHz": -16.7, "axial_b_MHz": {"HSE06": 19.0, "DD-PBE0": 18.8, "r²SCAN": 18.6, "PBEsol": 16.8}, "principal_values_in_HSE06_MHz": [38.0, -20.5, -17.4], "axis_of_b_in_HSE06": "-0.60 0.11 0.79", "quadrupole_coupling_eQVzz/h_MHz": {"HSE06": 4.67, "DD-PBE0": 4.61, "r²SCAN": 4.49, "PBEsol": 4.08}, "η_in_HSE06": 0.02}, {"nucleus": "¹⁷⁷Hf", "count": 1, "place_Å": "-1.86 0.33 1.43", "from_the_nearest_atom_with_the_most_spin_Å": 2.7, "neighbours": "6 O at 1.96 to 2.35 Å and 2 N at 2.21 to 2.70 Å", "spin_on_each_atom": {"HSE06": 0.03, "DD-PBE0": 0.031, "r²SCAN": 0.032, "PBEsol": 0.034}, "spin_in_its_sphere_in_HSE06": {"s": 0.002, "p": 0.004, "d": 0.025}, "isotropic_a_MHz": {"HSE06": 67.8, "DD-PBE0": 68.1, "r²SCAN": 67.1, "PBEsol": 67.7}, "axial_b_MHz": {"HSE06": 6.88, "DD-PBE0": 6.95, "r²SCAN": 6.56, "PBEsol": 7.1}, "principal_values_in_HSE06_MHz": [81.6, 61.2, 60.6], "axis_of_b_in_HSE06": "0.70 -0.16 -0.69"}, {"nucleus": "¹⁷⁷Hf", "count": 1, "place_Å": "1.13 0.10 -1.80", "from_the_nearest_atom_with_the_most_spin_Å": 2.4, "neighbours": "5 O at 1.96 to 2.16 Å and 2 N at 2.24 to 2.40 Å", "spin_on_each_atom": {"HSE06": 0.051, "DD-PBE0": 0.051, "r²SCAN": 0.053, "PBEsol": 0.06}, "spin_in_its_sphere_in_HSE06": {"p": 0.003, "d": 0.041}, "isotropic_a_MHz": {"HSE06": -18.6, "DD-PBE0": -17.7, "r²SCAN": -18.4, "PBEsol": -12.0}, "axial_b_MHz": {"HSE06": 7.05, "DD-PBE0": 7.07, "r²SCAN": 6.69, "PBEsol": 7.16}, "principal_values_in_HSE06_MHz": [-26.1, -25.2, -4.48], "axis_of_b_in_HSE06": "0.69 0.71 -0.12"}, {"nucleus": "¹⁷O", "count": 1, "place_Å": "2.98 1.77 0.23", "from_the_nearest_atom_with_the_most_spin_Å": 2.62, "neighbours": "3 Hf at 2.04 to 2.16 Å", "spin_on_each_atom": {"HSE06": 0.023, "DD-PBE0": 0.024, "r²SCAN": 0.027, "PBEsol": 0.03}, "spin_in_its_sphere_in_HSE06": {"s": 0.001, "p": 0.019}, "isotropic_a_MHz": {"HSE06": -9.63, "DD-PBE0": -9.5, "r²SCAN": -11.2, "PBEsol": -9.06}, "core's_part_of_a_in_HSE06_MHz": 3.06, "axial_b_MHz": {"HSE06": -3.98, "DD-PBE0": -4.04, "r²SCAN": -4.52, "PBEsol": -4.59}, "principal_values_in_HSE06_MHz": [-17.6, -5.73, -5.58], "axis_of_b_in_HSE06": "0.92 0.31 0.26", "quadrupole_coupling_eQVzz/h_MHz": {"HSE06": 1.08, "DD-PBE0": 1.03, "r²SCAN": 0.87, "PBEsol": 0.76}, "η_in_HSE06": 0.74}, {"nucleus": "¹⁷O", "count": 1, "place_Å": "-0.74 1.17 2.88", "from_the_nearest_atom_with_the_most_spin_Å": 2.87, "neighbours": "3 Hf at 2.02 to 2.10 Å", "spin_on_each_atom": {"HSE06": 0.014, "DD-PBE0": 0.014, "r²SCAN": 0.016, "PBEsol": 0.017}, "spin_in_its_sphere_in_HSE06": {"s": 0.001, "p": 0.011}, "isotropic_a_MHz": {"HSE06": -6.58, "DD-PBE0": -6.54, "r²SCAN": -7.63, "PBEsol": -6.53}, "core's_part_of_a_in_HSE06_MHz": 1.76, "axial_b_MHz": {"HSE06": -2.47, "DD-PBE0": -2.5, "r²SCAN": -2.71, "PBEsol": -2.66}, "principal_values_in_HSE06_MHz": [-11.5, -4.19, -4.04], "axis_of_b_in_HSE06": "-0.31 -0.13 0.94", "quadrupole_coupling_eQVzz/h_MHz": {"HSE06": 1.03, "DD-PBE0": 1.01, "r²SCAN": 0.97, "PBEsol": 0.93}, "η_in_HSE06": 0.93}, {"nucleus": "¹⁷O", "count": 1, "place_Å": "1.90 1.83 -2.33", "from_the_nearest_atom_with_the_most_spin_Å": 3.06, "neighbours": "3 Hf at 1.96 to 2.12 Å", "spin_on_each_atom": {"HSE06": 0.024, "DD-PBE0": 0.025, "r²SCAN": 0.027, "PBEsol": 0.031}, "spin_in_its_sphere_in_HSE06": {"p": 0.018}, "isotropic_a_MHz": {"HSE06": -2.0, "DD-PBE0": -1.83, "r²SCAN": -3.73, "PBEsol": -0.87}, "core's_part_of_a_in_HSE06_MHz": 3.15, "axial_b_MHz": {"HSE06": -3.81, "DD-PBE0": -3.9, "r²SCAN": -4.22, "PBEsol": -4.6}, "principal_values_in_HSE06_MHz": [-9.61, 2.05, 1.57], "axis_of_b_in_HSE06": "-0.41 0.62 0.67", "quadrupole_coupling_eQVzz/h_MHz": {"HSE06": -1.21, "DD-PBE0": -1.2, "r²SCAN": -1.21, "PBEsol": -1.15}, "η_in_HSE06": 0.98}, {"nucleus": "¹⁷O", "count": 1, "place_Å": "-3.25 1.56 2.59", "from_the_nearest_atom_with_the_most_spin_Å": 4.39, "neighbours": "4 Hf at 2.14 to 2.28 Å", "spin_on_each_atom": {"HSE06": 0.007, "DD-PBE0": 0.007, "r²SCAN": 0.008, "PBEsol": 0.01}, "spin_in_its_sphere_in_HSE06": {"p": 0.006}, "isotropic_a_MHz": {"HSE06": -2.84, "DD-PBE0": -2.83, "r²SCAN": -3.45, "PBEsol": -3.03}, "core's_part_of_a_in_HSE06_MHz": 0.98, "axial_b_MHz": {"HSE06": -1.3, "DD-PBE0": -1.32, "r²SCAN": -1.46, "PBEsol": -1.57}, "principal_values_in_HSE06_MHz": [-5.44, -1.58, -1.51], "axis_of_b_in_HSE06": "0.61 -0.58 -0.54", "quadrupole_coupling_eQVzz/h_MHz": {"HSE06": -0.62, "DD-PBE0": -0.63, "r²SCAN": -0.69, "PBEsol": -0.64}, "η_in_HSE06": 0.9}], "agreement_between_methods": {"about": "Each is against HSE06. The overlap is 1 − Σ|s − s′|/Σ(|s| + |s′|) over all atoms, and is 1 where their spins are the same. The counts and the mean are over the shells above that have a principal value of 5 MHz or more in HSE06, and the mean is of the changes' sizes, in the principal value whose axis lies nearest to that of HSE06's largest. DD-PBE0 has nearly HSE06's share of exact exchange in this host, so their agreement is little test.", "DD-PBE0": {"overlap_of_the_atoms'_spins": 0.99, "shells_with_the_same_sign_of_a": "7 of 8", "same_strongest_shell": true, "mean_change_in_the_largest_principal_value_percent": 1}, "r²SCAN": {"overlap_of_the_atoms'_spins": 0.98, "shells_with_the_same_sign_of_a": "8 of 8", "same_strongest_shell": true, "mean_change_in_the_largest_principal_value_percent": 13}, "PBEsol": {"overlap_of_the_atoms'_spins": 0.93, "shells_with_the_same_sign_of_a": "7 of 8", "same_strongest_shell": true, "mean_change_in_the_largest_principal_value_percent": 12}}, "host_crystal": {"space_group": "Pca2_1", "primitive_cell_Å": ["0.0000 5.0301 0.0000", "0.0000 0.0000 5.0588", "5.2461 0.0000 0.0000"], "supercell_matrix": [[-2, 1, -1], [1, -2, -1], [-1, -2, 1]], "nearest_image_Å": 12.4}, "run_times": ["a rough start in PBEsol or PBEsol+U, an HSE06 relaxation, and the couplings in HSE06 and then in the three other methods, in VASP (144 atoms): 9,134 s on 16 vCPUs (AMD EPYC)."]}